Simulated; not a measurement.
{"formula": "MgNbRuGa", "space_group": "F-43m", "property": "Mössbauer parameters", "of": {"nucleus": "99Ru"}, "method": {"name": "r²SCAN", "program": "dft", "known_error": "In our tests its isomer shifts missed 11 measured ones by 0.06 mm/s on average, of a range of 1.9."}, "notes": ["The parameters are for atoms at rest. Velocities are for the γ ray of 89.4 keV.", "The isomer shift is against Ru metal, from the density at the nucleus by a straight line that is fitted to the measured shifts of 11 sites. Four of those are complex ions, which we calculated in salts of our own choice.", "The remaining notes are on the crystal's structure and ground state.", "In an intermetallic compound, boride, carbide or silicide of a transition metal, the gap in r²SCAN can be too wide as well as too narrow."], "values": {"sites": {"Ru": {"isomer_shift_mm_per_s": -0.18, "quadrupole_coupling_mm_per_s": 0}}}, "structure": {"cell": {"a": 6.258}, "sites": [["Mg", "4a", 0, 0, 0], ["Nb", "4c", 0.25, 0.25, 0.25], ["Ru", "4b", 0.5, 0.5, 0.5], ["Ga", "4d", 0.75, 0.75, 0.75]], "relaxed_in": "r²SCAN", "starting_structure": "a calculated one from the Open Quantum Materials Database"}, "ground_state": {"method": "r²SCAN", "program": "dft", "energy_above_hull_meV_per_atom": 102, "magnetic_order": "none"}, "notes_on_the_results": {"notes": ["By Löwdin's projections, Ru's d orbitals hold 7.45 electrons. These counts move charge from anions to cations, so they compare only between sites with like neighbours, and to about 0.03 electron."]}, "run_times": {"this_property": ["r²SCAN single point with electric field gradients (4 atoms, 9×9×9 k-mesh): 6 s on 4 vCPUs (Intel Xeon).", "r²SCAN single point (4 atoms, 9×9×9 k-mesh): 6 s on 4 vCPUs (Intel Xeon).", "Together these used 48 vCPU-seconds."]}}